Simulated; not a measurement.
{"material": "rock-salt MgO with 1 B for Mg and 1 N for O in 16 formula units, in the lowest arrangement found, stress-free", "wanted": "its permittivity, soft modes and gap, as a capacitor's dielectric", "series": ["rock-salt MgO with 1 M for Mg and 1 N for O in 16 formula units, in the lowest arrangement found, stress-free: M changes", "rock-salt MgO with 1 B for Mg in 16 formula units, made neutral, in the lowest arrangement found, stress-free: what makes it neutral changes", "rock-salt MgO with n times 1 B for Mg and 1 N for O, in the lowest arrangement found, stress-free: the share changes"], "method": "Plane-wave PAW DFT in VASP 6.6.1 (a patched build, r10), at 0 K and without spin, in a neutral periodic cell, Mg₁₅BO₁₅N. It has a cutoff of 600 eV, mostly the GW potentials, a correction for Pulay stress, and 16 k-points, moved a quarter of a step off Γ. The learned potential PET-MAD relaxed all 3 distinct arrangements of the added and missing atoms. It then searched for distortions from 40 shaken starts, and PBEsol relaxed its lowest minimum. Each functional relaxed the atoms and the lattice itself, and went on downhill wherever a vibration at Γ was unstable, alone or with a strain, whose stiffness was taken from the learned potential. So only distortions with this cell's period were tried. Force constants are by central differences: along all 93 directions in PBEsol, and along the soft and polar ones (6 in r²SCAN+rVV10 and 6 in the LDA) in the others, with PBEsol's between the rest. Optical permittivities and Born charges are by perturbation theory, which VASP doesn't have for meta-GGAs. So each permittivity that is labelled r²SCAN+rVV10 has that functional's structure and forces, but PBEsol's optical part and Born charges on that structure. For fields of 1 MV/cm, the atoms are relaxed at fixed strain under the field's forces on their zero-field Born charges, with the symmetry that the field leaves. Gaps are on a finer mesh through Γ. A hybrid's is for the r²SCAN+rVV10 structure, as PBEsol's gap there plus the hybrid's change from it on a coarse mesh. The dielectric-dependent hybrid is PBE0 with its share of exact exchange set to 1 over PBEsol's mean optical permittivity there.", "definitions": "Permittivities are relative and at fixed strain, for one domain with classical ions at 0 K, and have no part from moving walls, hopping defects or carriers. a, b and c are the conventional axes of the ideal rock-salt structure, as this cell deforms them. Where it shears them, values along a, b and c are along the three perpendicular directions that lie nearest to them. A mean is a third of the trace. A numerical range is for every force constant being 0.1 eV/Å² stiffer or softer, and a permittivity is given as over a value where a direction that carries a dipole is too flat to resolve. The permittivity between two fields is the change in electric displacement over the change in field, each applied to the relaxed cell. An axis's soft mode is the lowest transverse vibration that gives at least a tenth of the ions' permittivity along it, or else the one that gives most. Where several give about a tenth, a slight change in the forces can change which that is. A negative frequency is an imaginary one. A polar distortion is one that allows a polarisation which the ions on their ideal sites wouldn't, and may be only a dopant's off-centring. Shifts are from the nearest ideal sites, less the anions' mean shift. Their polarisation has no part from the electrons, and includes that of the atoms that move around a dopant or vacancy, which isn't ferroelectricity. Space groups hold within 0.012 Å, and coordinations are Hoppe's effective ones. A cell's framework is the bonds of the cations on Mg's sites, up to 1.3 times each one's mean length. The cell counts as its phase while it keeps most of the ideal framework's bonds, gains few others, and keeps roughly its shape, so it may be tilted, distorted, or rebuilt around a dopant.", "known_errors": ["Against measurements, where the first method is judged by marks that were set beforehand. In these checks alone, a cell with any polar distortion counts as having a 1/ε of 0, since none of the measured crystals is ferroelectric.", "1/ε of rock-salt oxides at room temperature, in r²SCAN+rVV10, PBEsol and the LDA: 4 values are off by a mean 20%, 32% and 29%, or with signs −18%, −32% and −27% (mark 20%). That passes.", "1/ε between undoped oxides or their axes, in r²SCAN+rVV10, PBEsol and the LDA: 20 changes are off by 23%, 24% and 26% of their mean size (mark 50%); the sign is right in 20, 20 and 20 of 20 (mark 80%). That passes. Scored again afterwards, with each polar cell's own permittivity: 20 changes are off by 24%, 26% and 26% of their mean size; the sign is right in 20, 19 and 20 of 20.", "1/ε with doping or alloying, in rutile, perovskites and MgO, where Al in rutile has only a sign, in r²SCAN+rVV10, PBEsol and the LDA: 7 changes are off by 132%, 122% and 136% of their mean size (mark 50%); the sign is right in 8, 5 and 7 of 10 (mark 80%). That misses. Scored again afterwards, with each polar cell's own permittivity: 7 changes are off by 62%, 72% and 63% of their mean size; the sign is right in 8, 6 and 7 of 10.", "The permittivity in a field has no check against measurements for such oxides.", "Undoped oxides' soft modes at room temperature, in r²SCAN+rVV10, PBEsol and the LDA: 11 values are off by a mean 17%, 27% and 15%, or with signs −14%, −27% and −9% (mark 15%). That misses.", "Undoped oxides' lattice constants at room temperature, in r²SCAN+rVV10, PBEsol and the LDA: 12 values are off by a mean 0.2%, 0.3% and 1.2%, or with signs −0.2%, −0.3% and −1.2% (mark 0.5%). That passes.", "Undoped oxides' optical permittivity, which for the first method is PBEsol's on its structure, in r²SCAN+rVV10, PBEsol and the LDA: 7 values are off by a mean 15%, 16% and 15%, or with signs 15%, 16% and 15% (mark 10%). That misses.", "Undoped oxides' gaps, mostly optical ones, in HSE06, the dielectric-dependent hybrid, r²SCAN+rVV10, PBEsol and the LDA: 18 values are off by a mean 8%, 6%, 29%, 42% and 40%, or with signs −2.6%, 3.0%, −29%, −42% and −40% (mark 10%); 11 changes are off by 38%, 20%, 38%, 48% and 43% of their mean size (mark 50%); the sign is right in 10, 11, 10, 9 and 10 of 11 (mark 80%). That passes.", "Measured films of about Mg₁₃Be₃O₁₆ have a permittivity of 18 (Lee and others), nearly twice MgO's, which this method misses: r²SCAN+rVV10 gives about 9.6, against MgO's 9.5.", "A finer k-mesh moved a soft mode's force constant by up to 0.1 eV/Å² in rutile, anatase and SrTiO₃, which is about 3% of a permittivity of 100, and 30% of one of 1,000. Equivalent axes can differ by as much. Four cases were repeated whole on finer meshes, which moved their gaps by under 1%.", "In the first 63 repeats in Quantum ESPRESSO, with other potentials, PBEsol's 1/ε differed by a median 3%. Soft crystals differed more: KTaO₃'s permittivity was about 330 here and 2,500 there, and BaO's 109 and 75.", "A doped cell is one arrangement, and not an average over them. So the arrangement, and the cell's shape, can decide the sign of a change, and of a trend with the share.", "The learned potential slightly favours polar forms. Of the first 135 cells that were searched again from another seed, two ended lower, by 1 and 4 meV per formula unit. "], "static_permittivity_along_a_b_c": {"r²SCAN+rVV10": [9.59, 9.99, 9.99], "PBEsol": [10.2, 10.7, 10.7], "LDA": [9.57, 9.93, 9.93]}, "mean_static_permittivity": {"r²SCAN+rVV10": 9.85, "PBEsol": 10.5, "LDA": 9.81}, "principal_static_permittivities": {"r²SCAN+rVV10": [9.39, 9.85, 10.3], "PBEsol": [10.0, 10.5, 11.0], "LDA": [9.4, 9.81, 10.2]}, "optical_permittivity_along_a_b_c": {"PBEsol on the r²SCAN+rVV10 structure": [3.26, 3.24, 3.24], "PBEsol": [3.28, 3.25, 3.25], "LDA": [3.22, 3.19, 3.19]}, "along c (the most polarisable axis in PBEsol)": {"static_permittivity's_numerical_range": {"r²SCAN+rVV10": [9.91, 10.1], "PBEsol": [10.6, 10.8], "LDA": [9.85, 10.0]}, "permittivity_between_fields_of_±1_MV_per_cm": {"r²SCAN+rVV10": 9.98, "PBEsol": 10.7, "LDA": 9.92}, "polarisation_gained_in_each_field_uC_per_cm2": {"r²SCAN+rVV10": [0.8, 0.8], "PBEsol": [0.86, 0.86], "LDA": [0.79, 0.79]}, "energy_stored_in_each_field_J_per_cm3": {"r²SCAN+rVV10": [0.4, 0.4], "PBEsol": [0.43, 0.43], "LDA": [0.39, 0.4]}}, "soft_mode_along_a_b_c_per_cm": {"r²SCAN+rVV10": [417, 445, 445], "PBEsol": [398, 402, 402], "LDA": [416, 442, 442]}, "its_share_of_the_ions'_permittivity": {"r²SCAN+rVV10": [0.15, 0.1, 0.1], "PBEsol": [0.21, 0.09, 0.09], "LDA": [0.11, 0.11, 0.11]}, "the_cell's_lowest_and_highest_optical_vibration_per_cm": {"PBEsol": [198, 1206]}, "gap_eV": {"r²SCAN+rVV10": 4.89, "PBEsol": 3.93, "LDA": 4.25, "HSE06": 5.78, "dielectric-dependent hybrid": 7.09}, "dielectric-dependent_hybrid's_share_of_exact_exchange": 0.308, "space_group": {"r²SCAN+rVV10": "Cm, with a polar distortion", "PBEsol": "Cm, with a polar distortion", "LDA": "Cm, with a polar distortion"}, "a_b_c_A": {"r²SCAN+rVV10": [4.19, 4.206, 4.206], "PBEsol": [4.213, 4.23, 4.23], "LDA": [4.164, 4.179, 4.179]}, "angles_deg": {"r²SCAN+rVV10": [90.5, 90.6, 89.4], "PBEsol": [90.5, 90.6, 89.4], "LDA": [90.5, 90.6, 89.4]}, "volume_per_formula_unit_A3": {"r²SCAN+rVV10": 18.53, "PBEsol": 18.84, "LDA": 18.18}, "mean_polar_shift_of_Mg_along_a_b_c_A": {"r²SCAN+rVV10": [-0.02, -0.034, 0.034], "PBEsol": [-0.02, -0.036, 0.036], "LDA": [-0.02, -0.034, 0.034]}, "polarisation_of_the_ions'_shifts_by_formal_charges_uC_per_cm2": {"r²SCAN+rVV10": 24.6, "PBEsol": 24.6, "LDA": 24.8}, "what_explains_them_in_r²SCAN+rVV10": {"by_element": {"Mg": {"mean_bond_A": 2.091, "shortest_bond_A": 1.956, "coordination": 5.7, "largest_shift_A": 0.17, "mean_PBEsol_born_charge_along_a_b_c_e": [1.97, 1.97, 1.97]}, "B": {"mean_bond_A": 1.447, "shortest_bond_A": 1.411, "coordination": 3.0, "largest_shift_A": 1.01, "mean_PBEsol_born_charge_along_a_b_c_e": [2.31, 2.03, 2.03]}, "O": {"largest_shift_A": 0.3, "mean_PBEsol_born_charge_along_a_b_c_e": [-1.95, -1.97, -1.97]}, "N": {"largest_shift_A": 0.22, "mean_PBEsol_born_charge_along_a_b_c_e": [-2.57, -1.99, -1.99]}}, "framework's_bonds": {"ideal": 96, "lost": 3, "new": 0}, "valence_edge": {"over_the_mean_potential_at_the_oxygen_cores_eV": 121.99, "elements'_shares": {"O": 0.51, "N": 0.44, "Mg": 0.05}}, "conduction_edge": {"over_the_mean_potential_at_the_oxygen_cores_eV": 126.88, "elements'_shares": {"O": 0.46, "Mg": 0.41, "B": 0.08}}}, "changes": {"from": "rock-salt MgO, stress-free", "1000 over the mean static permittivity": {"r²SCAN+rVV10": -4.2, "PBEsol": -4.1, "LDA": -4.3, "methods_agree_on_the_sign": "yes"}, "the permittivity between fields of ±1 MV/cm along the most polarisable axis": {"r²SCAN+rVV10": 0.51, "PBEsol": 0.6, "LDA": 0.52, "methods_agree_on_the_sign": "yes"}, "the gap, in eV": {"r²SCAN+rVV10": -0.86, "PBEsol": -0.72, "LDA": -0.79, "HSE06": -0.88, "dielectric-dependent hybrid": -1.02, "methods_agree_on_the_sign": "yes"}}, "a_further_search": "A search three times as long as the first, from another seed, ended no more than 0.5 meV per formula unit lower in PBEsol.", "r²SCAN+rVV10_structure": {"cell_A": [[4.19, 4.211, 4.166], [4.234, 4.246, -4.246], [-4.145, 4.201, -4.201]], "fractional_positions": {"Mg": "0.2369 0.9929 0.7531; 0.9993 0.2504 0.2492; 0.9943 0.0114 0.0047; 0.2500 0.2605 0.9894; 0.0007 0.7497 0.7499; 0.0057 0.5058 0.5104; 0.2611 0.5063 0.2549; 0.2585 0.7377 0.5057; 0.5000 0.9941 0.4864; 0.7500 0.0106 0.2394; 0.7389 0.2675 0.4938; 0.7415 0.4962 0.7471; 0.5000 0.7596 0.2405; 0.5000 0.4933 0.9904; 0.7631 0.7299 0.0162", "B": "0.5000 0.1157 0.7630", "O": "0.9944 0.0089 0.5024; 0.9939 0.2540 0.7475; 0.0056 0.5033 0.0080; 0.2500 0.0094 0.2476; 0.5000 0.5222 0.4799; 0.0061 0.7479 0.2536; 0.2340 0.5200 0.7479; 0.2948 0.2328 0.5422; 0.5000 0.2538 0.2499; 0.7052 0.0276 0.7474; 0.5000 0.7484 0.7475; 0.2383 0.7604 0.9956; 0.7617 0.4987 0.2573; 0.7660 0.2540 0.0139; 0.7500 0.7594 0.4975", "N": "0.5000 0.0176 0.9677"}}, "run_times": ["a search with the learned potential PET-MAD, 2 runs (32 atoms): 93 to 188 s each on 16 vCPUs (AMD EPYC, Intel Xeon).", "PBEsol relaxation in VASP, 3 runs (32 atoms): 84 to 106 s each on 32 vCPUs (AMD EPYC, Intel Xeon).", "PBEsol forces on displaced atoms in VASP, 8 runs (32 atoms): 322 to 441 s each on 32 vCPUs (AMD EPYC, Intel Xeon).", "r²SCAN+rVV10 relaxation in VASP (32 atoms): 430 s on 32 vCPUs (Intel Xeon).", "PBEsol permittivity and Born charges by perturbation theory in VASP, 2 runs (32 atoms): 246 to 342 s each on 32 vCPUs (AMD EPYC).", "r²SCAN+rVV10 forces on displaced atoms in VASP, 4 runs (32 atoms): 200 to 446 s each on 32 vCPUs (AMD EPYC, Intel Xeon).", "r²SCAN+rVV10 relaxation under constant forces in VASP, 2 runs (32 atoms): 284 to 414 s each on 32 vCPUs (AMD EPYC).", "r²SCAN+rVV10 levels on a fine mesh in VASP (32 atoms): 311 s on 32 vCPUs (AMD EPYC).", "PBEsol relaxation under constant forces in VASP, 2 runs (32 atoms): 60 to 93 s each on 32 vCPUs (AMD EPYC).", "PBEsol levels on a fine mesh in VASP, 2 runs (32 atoms): 82 to 83 s each on 32 vCPUs (AMD EPYC, Intel Xeon).", "LDA relaxation in VASP (32 atoms): 81 s on 32 vCPUs (Intel Xeon).", "LDA forces on displaced atoms in VASP, 2 runs (32 atoms): 76 to 208 s each on 32 vCPUs (AMD EPYC, Intel Xeon).", "LDA permittivity and Born charges by perturbation theory in VASP (32 atoms): 323 s on 32 vCPUs (AMD EPYC).", "LDA relaxation under constant forces in VASP, 2 runs (32 atoms): 58 to 93 s each on 32 vCPUs (AMD EPYC, Intel Xeon).", "LDA levels on a fine mesh in VASP (32 atoms): 75 s on 32 vCPUs (Intel Xeon).", "HSE06 single point in VASP (32 atoms): 471 s on 32 vCPUs (AMD EPYC).", "dielectric-dependent hybrid single point in VASP (32 atoms): 492 s on 32 vCPUs (AMD EPYC)."]}